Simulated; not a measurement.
{"formula": "Zr2Ir2Sn", "space_group": "P4/mbm", "property": "plasma frequency and Fermi velocity", "method": {"name": "r²SCAN", "program": "The DFT code and BoltzTraP2 26.3.1", "known_error": "In our tests on 28 metals, its plasma frequencies missed the measured ones by 13% in the median and were mostly too high, most of all in the magnets Fe and FeSn, at 1.7 and 2.6 times the measured."}, "notes": ["BoltzTraP2 interpolated the bands from 714 irreducible k-points. The sums over the Fermi surface are at 300 K, without spin–orbit coupling. The plasma frequency is Drude's, unscreened. All electrons are taken to have one mean free path λ, which isn't calculated. Correlations that make electrons heavier are left out."], "structure": {"cell": {"a": 7.717, "c": 3.19}, "sites": [["Zr", "4g", 0.1637, 0.6637, 0], ["Ir", "4h", 0.3689, 0.8689, 0.5], ["Sn", "2b", 0, 0, 0.5]], "relaxed_in": "r²SCAN", "starting_structure": "a calculated one from the Alexandria database"}, "values": {"plasma_frequency_eV": 3.1, "rms_fermi_velocity_1e5_m_per_s": 6.07, "resistivity_times_mean_free_path_1e-16_ohm_m2": 33.4, "lowest_plasma_frequency_eV": 2.8, "highest_plasma_frequency_eV": 3.63, "resistivity_times_mean_free_path_along_best_axis_1e-16_ohm_m2": 26.9, "resistivity_times_mean_free_path_along_worst_axis_1e-16_ohm_m2": 38.1}, "ground_state": {"method": "r²SCAN", "program": "dft", "energy_above_hull_meV_per_atom": 62, "magnetic_order": "none"}, "notes_on_the_results": {"notes": ["The plasma frequency is 2.80 eV in the ab plane and 3.63 along c, with a root mean square of 3.10. On their own k-mesh, these sums have 0.19 states per eV and atom at the Fermi level.", "The resistivity times λ is 38.1 × 10⁻¹⁶ Ω m² in the ab plane and 26.9 along c, with a harmonic mean of 33.4."]}, "run_times": {"this_property": ["r²SCAN single point with band energies (10 atoms, 224 k-points, bands at 54 k-points): 19 s on 4 vCPUs (AMD EPYC).", "r²SCAN single point with band energies, 6 runs (10 atoms, 224 k-points): from 10 s (bands at 120 k-points) to 52 s (bands at 714 k-points) on 16 vCPUs, summing to 1.9 min.", "BoltzTraP2, band interpolation and Boltzmann transport, 4 runs (10 atoms, 6 bands): from 4 s (54 irreducible k-points) to 7 s (714 irreducible k-points) on 4 vCPUs (AMD EPYC), summing to 19 s.", "Together these used 33 vCPU-minutes."]}}